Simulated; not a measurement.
{"material": "amorphous SiO₂/largely crystalline HfO₂ with an oxide layer of 50% Na and 50% Ti", "family": "dipole layers between amorphous silica and largely crystalline hafnia", "design": {"dopant": "Ti", "codopant": "Na", "share": 50}, "added_cations_1e14_per_cm2": {"Na": 3.63, "Ti": 3.63}, "method": "Learned potentials made this structure. NEP89 quenched the two films, and PET-MAD relaxed them, and then, with every mass set to 25 u, melted the middle of the stack at 5000 K, held it at 3200 K for 4.5 ps, cooled it to 1400 K in 9 ps and then to 100 K, and relaxed it. r²SCAN at 500 eV (PAW, Γ point, dipole correction) then relaxed it for up to 12 steps, towards 0.12 eV/Å. Atoms tagged 0 stayed where the potentials put them, and those tagged 2 moved as one body. The undoped stacks' and crystalline oxides' values were calculated beforehand in the DFT code, with the same PAW files. A threshold shift is the vacuum step of a blank, which is the same stack with a layer of HfO₂, less this stack's.", "check_against_measurements": "This method missed its check: for six elements, differences between mean shifts were 0.32 V off, where 0.25 was allowed and predicting no change gives 0.44. That supports a large change's direction, and not its size. The other quantities are unchecked. No measured shift was compared for Na. Measured with Ti alone, in other stacks: about +0.25 V for 1 nm of its oxide (Maeng et al., Applied Physics Letters 96, 082905, 2010).", "limits": "There is no silicon channel, gate metal or fixed charge, and the layer was put at the interface by hand. The potentials have no explicit long-range electrostatics. PET-MAD's energies favour large dipoles more than r²SCAN's do, so it probably exaggerates differences between layers. The slab's free faces can set its gap. The melt's height is fixed by an assumed volume for each oxide, which the added thickness mostly repeats.", "note": "This is one small glass. Its step scatters from glass to glass by 0.6 to 1.2 V, depending on the layer, so only the mean of many is a prediction. A state's shares are as the DFT code divides it among the atoms, and another division would give other shares.", "zero_of_the_shifts": "The blank only adds HfO₂ to HfO₂, which should shift nothing, yet its vacuum step lies 0.26 ± 0.05 V from that of the stack with no layer, for an unknown cause. So the zero of these shifts is unsure by about that much, and those from the blank were mostly more negative than the measured ones.", "threshold_shift_of_all_cells_V": {"mean": -0.97, "standard_error": 0.075, "cells": 127, "mean_from_the_stack_with_no_layer": -0.704}, "r2SCAN": {"vacuum_step_hafnia_less_silica_eV": -1.351, "slab_gap_eV": 3.604, "highest_filled_state_shares": {"O": 0.94, "Si": 0.04, "Hf": 0.0, "Ti": 0.0, "Na": 0.01}, "lowest_empty_state_shares": {"O": 0.22, "Si": 0.0, "Hf": 0.04, "Ti": 0.74, "Na": 0.0}, "threshold_shift_V": 0.401, "largest_force_left_eV_per_angstrom": 0.074, "dopants": {"Na": {"effective_coordination_number": 4.99, "oxygen_bond_angstrom": 2.442, "share_of_its_oxygens_on_Si": 0.62, "share_of_its_oxygens_on_Hf": 0.48}, "Ti": {"effective_coordination_number": 4.37, "oxygen_bond_angstrom": 1.865, "share_of_its_oxygens_on_Si": 0.41, "share_of_its_oxygens_on_Hf": 0.59}}, "Si_O_Si_bridges": 43, "oxygens_on_one_Si": 11, "O_O_bonds": 0}, "structure_from_the_learned_potentials": {"cell_angstrom": [10.5, 10.5, 28.0], "elements": "O O O O Si O O Si O O O Si O O Si O O Si O O O O O O O O O O Si O Si O Si O O Si O Si O O O O Si O Si O O Si O O Si Si Si O O Si O O O O O Si Si O Si Si O Si Si Si O O O O O O O O O O Hf Hf Hf Hf Hf O Hf O O Hf Hf O O O O O O O O Hf O O O Hf Hf O Hf O O Hf Hf O Hf O O Hf O O O O O O Hf O O Hf Hf Hf O O Hf Hf Hf O Hf O O O O O O O O O O O Ti Na Ti O O O O O O O O Ti Na Na Na Ti", "tags": "010000101011000010001100101101100111011101101010101010001111111000110110212121212221211122121222221122121221111222212111122112112111222211111221111111111111111111", "positions_angstrom": [[1.927, 1.31, 7.444], [9.374, 0.142, 11.052], [3.949, 4.829, 5.673], [0.362, 1.265, 5.323], [1.901, 1.433, 5.811], [4.692, 8.739, 5.189], [5.52, 5.003, 14.302], [2.369, 4.428, 5.803], [10.282, 3.162, 11.697], [0.579, 6.617, 7.247], [0.235, 4.946, 9.373], [4.137, 4.373, 13.752], [9.398, 4.539, 7.024], [5.057, 4.369, 7.874], [8.849, 8.543, 5.869], [2.846, 0.21, 5.297], [0.722, 2.258, 14.061], [0.757, 1.27, 8.561], [10.086, 7.746, 5.148], [2.122, 8.178, 5.668], [8.687, 2.024, 13.76], [6.005, 6.898, 11.379], [7.41, 8.107, 5.236], [7.438, 3.297, 8.249], [5.092, 2.849, 9.85], [5.612, 6.641, 6.483], [4.737, 7.949, 9.361], [10.097, 8.419, 9.821], [5.364, 5.053, 6.443], [9.667, 4.427, 13.946], [3.924, 2.871, 11.003], [6.166, 9.104, 7.307], [8.04, 3.655, 6.772], [2.459, 3.216, 10.484], [8.384, 5.822, 12.022], [8.698, 8.156, 9.054], [9.86, 1.13, 7.756], [9.966, 2.964, 13.299], [4.029, 1.274, 11.435], [0.391, 2.557, 9.428], [2.357, 2.89, 5.25], [7.662, 9.28, 9.668], [7.317, 6.094, 10.843], [6.804, 4.389, 5.962], [0.865, 3.801, 10.489], [1.598, 4.3, 7.259], [4.932, 9.294, 11.58], [5.981, 8.136, 5.999], [6.735, 0.715, 11.167], [1.528, 5.65, 5.048], [5.179, 0.271, 10.874], [9.491, 1.085, 6.169], [6.068, 3.84, 9.035], [8.904, 10.156, 5.717], [3.611, 9.394, 7.495], [0.962, 7.053, 5.73], [4.363, 3.82, 12.225], [1.076, 0.043, 9.568], [8.045, 6.759, 9.545], [0.975, 9.275, 11.988], [6.727, 4.718, 10.215], [7.871, 10.018, 11.116], [4.681, 7.753, 10.983], [8.875, 8.168, 7.443], [4.966, 9.235, 8.386], [0.256, 5.11, 7.762], [3.308, 7.23, 11.625], [9.195, 5.927, 13.47], [3.306, 9.262, 5.895], [0.228, 9.683, 10.668], [5.07, 0.066, 9.282], [8.444, 2.309, 5.949], [2.651, 6.719, 22.89], [2.765, 0.459, 19.324], [2.647, 1.47, 22.893], [2.724, 3.198, 19.135], [6.149, 9.159, 22.948], [9.717, 2.931, 19.021], [4.396, 1.509, 20.938], [2.885, 5.455, 13.783], [9.65, 5.348, 21.418], [4.4, 2.763, 22.522], [0.9, 8.011, 22.52], [9.676, 4.188, 17.401], [7.898, 8.012, 22.52], [9.974, 0.184, 15.675], [0.789, 6.824, 18.634], [9.647, 0.321, 19.295], [7.898, 1.512, 20.938], [0.9, 2.761, 22.521], [1.129, 2.076, 18.924], [2.65, 9.16, 22.952], [8.597, 2.466, 16.805], [0.901, 4.233, 21.132], [0.895, 1.511, 20.936], [2.65, 3.911, 22.95], [9.648, 6.716, 22.89], [7.897, 6.762, 20.935], [1.336, 5.123, 11.512], [2.915, 10.021, 17.504], [6.148, 6.718, 22.89], [9.65, 3.907, 22.943], [4.267, 8.651, 18.405], [2.652, 0.098, 21.423], [9.936, 9.783, 17.634], [6.149, 1.47, 22.893], [6.149, 5.348, 21.419], [7.452, 10.036, 14.924], [9.652, 5.516, 19.238], [7.904, 6.546, 18.717], [4.462, 2.192, 19.021], [7.899, 9.485, 21.132], [6.149, 0.098, 21.422], [9.65, 9.156, 22.944], [6.15, 3.91, 22.947], [7.927, 1.717, 18.735], [4.397, 6.76, 20.933], [4.691, 9.938, 16.32], [6.728, 7.698, 17.495], [6.309, 2.873, 18.802], [4.715, 5.936, 16.842], [4.399, 4.233, 21.133], [4.399, 8.01, 22.52], [6.07, 0.305, 19.222], [1.062, 0.579, 17.554], [7.9, 2.763, 22.521], [6.098, 9.565, 17.597], [6.377, 6.23, 15.583], [4.399, 9.483, 21.134], [2.622, 6.041, 19.132], [4.46, 1.337, 15.28], [4.457, 6.669, 18.631], [9.651, 0.098, 21.42], [0.903, 9.484, 21.134], [2.65, 5.348, 21.42], [7.899, 4.234, 21.131], [3.893, 1.538, 17.274], [6.132, 5.763, 19.35], [7.928, 0.039, 17.42], [1.366, 8.588, 17.705], [3.71, 3.112, 14.696], [9.65, 1.466, 22.893], [0.898, 6.759, 20.936], [0.58, 5.64, 17.106], [2.431, 0.406, 15.421], [7.655, 9.089, 12.405], [8.029, 1.307, 15.363], [2.777, 10.254, 12.84], [6.28, 9.328, 13.772], [0.096, 6.791, 13.305], [4.987, 0.135, 13.764], [8.187, 6.495, 14.579], [9.417, 7.982, 18.405], [6.347, 1.868, 15.576], [0.84, 2.941, 16.86], [5.755, 7.844, 14.608], [7.966, 5.323, 17.121], [1.84, 6.378, 12.547], [8.702, 2.325, 10.151], [2.556, 4.64, 16.338], [9.755, 9.078, 13.629], [0.903, 1.401, 15.682]]}, "structure_after_r2SCAN": {"cell_angstrom": [10.5, 10.5, 28.0], "elements": "O O O O Si O O Si O O O Si O O Si O O Si O O O O O O O O O O Si O Si O Si O O Si O Si O O O O Si O Si O O Si O O Si Si Si O O Si O O O O O Si Si O Si Si O Si Si Si O O O O O O O O O O Hf Hf Hf Hf Hf O Hf O O Hf Hf O O O O O O O O Hf O O O Hf Hf O Hf O O Hf Hf O Hf O O Hf O O O O O O Hf O O Hf Hf Hf O O Hf Hf Hf O Hf O O O O O O O O O O O Ti Na Ti O O O O O O O O Ti Na Na Na Ti", "tags": "010000101011000010001100101101100111011101101010101010001111111000110110212121212221211122121222221122121221111222212111122112112111222211111221111111111111111111", "positions_angstrom": [[1.927, 1.31, 7.444], [9.457, 0.275, 10.88], [3.949, 4.829, 5.673], [0.362, 1.265, 5.323], [1.901, 1.433, 5.811], [4.692, 8.739, 5.189], [5.876, 5.162, 14.005], [2.369, 4.428, 5.803], [10.3, 3.357, 11.583], [0.579, 6.617, 7.247], [0.274, 4.987, 9.367], [4.433, 4.54, 13.594], [9.398, 4.539, 7.024], [5.057, 4.369, 7.874], [8.849, 8.543, 5.869], [2.846, 0.21, 5.297], [0.996, 2.554, 13.779], [0.757, 1.27, 8.561], [10.086, 7.746, 5.148], [2.122, 8.178, 5.668], [8.913, 2.137, 13.645], [6.146, 6.965, 11.37], [7.41, 8.107, 5.236], [7.438, 3.297, 8.249], [5.151, 2.814, 9.807], [5.612, 6.641, 6.483], [4.817, 7.945, 9.355], [10.136, 8.453, 9.832], [5.364, 5.053, 6.443], [9.78, 4.585, 13.897], [3.982, 2.878, 10.945], [6.166, 9.104, 7.307], [8.04, 3.655, 6.772], [2.518, 3.161, 10.397], [8.53, 5.839, 11.903], [8.749, 8.166, 9.048], [9.86, 1.13, 7.756], [10.116, 3.152, 13.177], [4.109, 1.307, 11.445], [0.422, 2.585, 9.389], [2.357, 2.89, 5.25], [7.701, 9.274, 9.653], [7.399, 6.107, 10.785], [6.804, 4.389, 5.962], [0.956, 3.834, 10.41], [1.598, 4.3, 7.259], [5.06, 9.362, 11.563], [5.981, 8.136, 5.999], [6.846, 0.817, 10.993], [1.528, 5.65, 5.048], [5.28, 0.337, 10.849], [9.491, 1.085, 6.169], [6.085, 3.852, 9.022], [8.904, 10.156, 5.717], [3.611, 9.394, 7.495], [0.962, 7.053, 5.73], [4.462, 3.906, 12.09], [1.159, 0.042, 9.52], [8.11, 6.747, 9.476], [1.003, 9.422, 11.982], [6.736, 4.745, 10.198], [7.978, 10.134, 11.009], [4.832, 7.829, 10.976], [8.875, 8.168, 7.443], [4.966, 9.235, 8.386], [0.256, 5.11, 7.762], [3.433, 7.346, 11.588], [9.406, 6.069, 13.28], [3.306, 9.262, 5.895], [0.282, 9.748, 10.631], [5.066, 0.074, 9.271], [8.444, 2.309, 5.949], [3.237, 7.188, 22.555], [3.275, 0.836, 19.013], [3.233, 1.939, 22.558], [3.295, 3.53, 18.646], [6.735, 9.628, 22.613], [10.249, 3.334, 18.655], [4.982, 1.979, 20.603], [3.175, 5.589, 13.715], [10.236, 5.817, 21.083], [4.985, 3.232, 22.187], [1.486, 8.481, 22.185], [10.196, 4.574, 17.045], [8.484, 8.481, 22.185], [10.426, 0.484, 15.405], [1.35, 7.167, 18.309], [10.324, 0.766, 18.99], [8.484, 1.981, 20.602], [1.485, 3.231, 22.186], [1.666, 2.406, 18.558], [3.236, 9.629, 22.617], [9.048, 2.838, 16.458], [1.487, 4.702, 20.797], [1.481, 1.98, 20.601], [3.235, 4.38, 22.615], [10.234, 7.185, 22.555], [8.482, 7.231, 20.6], [1.59, 5.11, 11.417], [3.454, 10.291, 17.204], [6.733, 7.188, 22.555], [10.235, 4.377, 22.608], [4.84, 9.113, 18.124], [3.237, 0.567, 21.088], [10.516, 10.14, 17.375], [6.735, 1.939, 22.558], [6.735, 5.818, 21.084], [7.802, 9.977, 15.075], [10.208, 5.92, 18.904], [8.448, 6.97, 18.368], [5.037, 2.502, 18.645], [8.485, 9.954, 20.797], [6.735, 0.568, 21.088], [10.236, 9.625, 22.608], [6.736, 4.379, 22.612], [8.434, 2.144, 18.445], [4.983, 7.229, 20.598], [5.057, 10.052, 15.835], [7.188, 8.157, 17.293], [6.838, 3.31, 18.456], [5.202, 6.224, 16.635], [4.985, 4.702, 20.798], [4.985, 8.48, 22.185], [6.637, 0.755, 18.841], [1.64, 0.912, 17.178], [8.485, 3.232, 22.186], [6.643, 10.054, 17.078], [6.702, 6.42, 15.278], [4.985, 9.952, 20.798], [3.213, 6.461, 18.823], [4.914, 1.511, 14.964], [5.064, 7.141, 18.364], [10.237, 0.567, 21.086], [1.489, 9.954, 20.799], [3.235, 5.817, 21.085], [8.484, 4.704, 20.796], [4.444, 1.669, 16.97], [6.708, 6.174, 19.04], [8.579, 0.417, 17.228], [1.901, 8.907, 17.365], [4.15, 3.335, 14.639], [10.235, 1.935, 22.558], [1.484, 7.228, 20.601], [1.148, 5.967, 16.788], [2.909, 0.732, 14.976], [7.881, 9.275, 12.367], [8.523, 1.438, 15.326], [2.914, 10.19, 12.742], [6.638, 9.482, 13.775], [0.336, 6.848, 13.091], [5.678, 0.498, 13.446], [8.496, 6.868, 14.326], [9.99, 8.354, 18.099], [6.768, 1.679, 15.796], [1.322, 3.252, 16.502], [5.917, 7.945, 14.344], [8.484, 5.701, 16.814], [2.065, 6.379, 12.451], [8.727, 2.443, 10.112], [3.163, 4.871, 16.369], [9.939, 9.071, 13.651], [1.403, 1.719, 15.35]]}, "run_times": ["melt and quench of 2 cells with the learned potential PET-MAD, 64 runs (162 atoms): 1,758 to 5,861 s each on 4 vCPUs (AMD EPYC, Intel Xeon).", "r²SCAN relaxation, 127 runs (162 atoms): 90 to 885 s each on 16 vCPUs (AMD EPYC, Intel Xeon).", "HSE06 single point, 4 runs (162 atoms): 445 to 780 s each on 16 vCPUs (AMD EPYC, Intel Xeon)."]}